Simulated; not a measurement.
{"formula": "CsLiTcI6", "space_group": "P312", "property": "orbital make-up of the electronic states", "method": {"name": "r²SCAN+rVV10, with Löwdin's projections of the states", "program": "our DFT code", "known_error": "In our tests on 61 crystals, our DFT code and VASP agreed within 0.05 eV on a centre and 1 point on a share nine times in ten, but another choice of orbitals often changes a share by 10 to 60% of itself, and typically moves a centre by 0.1 eV, or by 0.3 for an early metal's d and 0.7 for a metal's p."}, "notes": ["Our DFT code projects the states on free atoms' orbitals, made orthogonal by Löwdin's method, and our own script averages over energy, so counts and shares are approximate.", "A shell's centre is the mean energy of the middle 80% of its filled states, over all its element's atoms, and its marks are the means around their 10% and 90% points. Its count includes its share of the bonds, so a formally empty shell has one too.", "Energies are from the valence-band top, and states are counted down to −12 eV, or −17 for Cs 5p and I 5p. A shell may have gaps between its marks, so its centre is a mean and needn't be a level. Weight in a distant band can pull a mark far out, and the centre too.", "The shares of the highest filled and the lowest empty state are means over any states that are degenerate with them. Those within 0.3 eV can differ, since a flatter band nearby can outweigh that state.", "The rest of the states lies in shells that aren't named, such as most elements' outer s, or in no orbital, as between the atoms. Most metals' empty p shells aren't projected on, so their neighbours' counts and shares take in part of that weight.", "The empty d shell of Cs isn't projected on, so the other atoms' shares take in part of that weight.", "These states are calculated without spin–orbit coupling, which would split Cs 5p and I 5p.", "The remaining notes are on the crystal's structure and ground state.", "Without a U, the gap in r²SCAN+rVV10 of a compound with moments on an open d shell can be several times too narrow.", "With spin–orbit coupling a gap in r²SCAN+rVV10 is usually too narrow, so it needn't be nearer the real one than the gap without.", "r²SCAN+rVV10 can choose the wrong magnetic order, or give one to a crystal that really has none."], "structure": {"cell": {"a": 7.273, "c": 8.622}, "sites": [["Cs", "1a", 0, 0, 0], ["Li", "1d", "1/3", "2/3", 0.5], ["Tc", "1f", "2/3", "1/3", 0.5], ["I", "6l", 0.3688, 0.0178, 0.6842]], "relaxed_in": "r²SCAN+rVV10", "starting_structure": "a calculated one from the Alexandria database"}, "values": {"filled_shells": {"Cs 5p": {"electrons_per_atom": 6.0, "centre_eV": -7.69, "lower_mark_eV": -7.7, "upper_mark_eV": -7.6}, "Tc 4d": {"electrons_per_atom": 5.7, "centre_eV": -2.72, "lower_mark_eV": -3.9, "upper_mark_eV": -0.7}, "I 5p": {"electrons_per_atom": 5.4, "centre_eV": -1.47, "lower_mark_eV": -3.3, "upper_mark_eV": -0.2}}, "shares_within_0.3_eV_of_the_valence_band_top_percent": {"I 5p": 95, "Tc 4d": 4, "the rest": 1}, "shares_within_0.3_eV_of_the_conduction_band_bottom_percent": {"Tc 4d": 77, "I 5p": 20, "the rest": 4}, "shares_of_the_highest_filled_state_percent": {"I 5p": 98, "Tc 4d": 1, "the rest": 1}, "shares_of_the_lowest_empty_state_percent": {"Tc 4d": 81, "I 5p": 16, "the rest": 4}}, "ground_state": {"method": "r²SCAN+rVV10", "program": "our DFT code", "energy_above_hull_meV_per_atom": 91, "magnetic_order": "antiferromagnetic"}, "notes_on_the_results": {"notes": ["The highest energy at which Cs 5p holds most of the states is −7.64 eV, and the next band begins 3.80 eV above that."]}, "run_times": {"this_property": ["Our DFT code, r²SCAN+rVV10 single point with density of states (18 atoms, 36 k-points, 324-point k-mesh for the density of states, spin-polarised): 2.1 min on 16 vCPUs (AMD EPYC)."]}}